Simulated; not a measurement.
{"fragment": "star-C4", "formula": "C4", "abbreviations": {"star-C4": "three bare carbon atoms around a fourth, C4"}, "face": "PtSi(011)", "about": "Part of a survey of atoms and small clusters of C, B, Si and P, some with N or O, which a precursor or co-reactant might leave in the thermal atomic layer deposition of PtSi on itself. The slab was cut from the crystal at rev-vdW-DF2's lattice (a = 5.657, b = 3.626, c = 5.967 Å), and is 8.2 Å thick, with its lowest 50% of atoms held and Si outermost. In rev-vdW-DF2 it had the lowest surface energy of 37 endings of 9 low-index faces that aren't polar, each in its smallest cell, at chemical potentials midway between those of the film's equilibria with its two neighbouring solids. In rev-vdW-DF2's tests of this slab with Cl, CO and an adatom, a finer k-mesh than the energies' moved an energy of adsorption by up to 0.02 eV (1.4%), and more held layers by 0.11 eV (9.7%), where the percentages are of those energies' mean size.", "method": "Plane-wave PAW DFT. rev-vdW-DF2 made the structures and vibrations, from starts that learned potentials proposed, and r²SCAN+rVV10, optB88-vdW and RPBE are single points on those structures. optB88-vdW is close kin to rev-vdW-DF2, so their agreement shows little, and RPBE has no dispersion, so it binds large fragments too weakly. A star marks what is adsorbed. Each fragment is alone in its cell on a clean face, where a film that grows is crowded and rough. Energies are electronic, with no zero-point energy unless they say so. The slab is Pt48Si48, with its lowest 48 atoms held, in a cell of 1.58 nm² by 22.5 Å, with a dipole correction. Its k-mesh is 2×2 shifted for structures and 2×2 shifted for energies, which are extrapolated from a Gaussian smearing of 0.2 eV. Each energy had a search for lower electronic states. rev-vdW-DF2's also tested for a magnet, and the other methods have spin only where it found one. Free molecules and solids were relaxed in rev-vdW-DF2 too, in cells and meshes of their own, and each method has one cutoff for them and the slab. Atoms count as bonded within 1.22 times the sum of their covalent radii plus 0.1 Å, and hollows of different stacking aren't told apart. Wavenumbers are with the slab held still, so by the reduced mass the stretch of a bond to one of its atoms is too low, by up to about half where that atom is much the lighter.", "search": "The learned potential PET-MAD relaxed 112 starts, which were made by docking it at random sites. It then tried 64 changes to the lowest. Another learned potential relaxed 144 more starts. DFT relaxed 4 of the proposed structures.", "known_errors": ["Against 9 binding energies of H, O and small molecules on Ru, Rh and Ir, derived from measurements, the mean absolute error was 0.33 eV (29% of the mean size) in rev-vdW-DF2, 0.49 (43%) in r²SCAN+rVV10, 0.33 (29%) in optB88-vdW and 0.29 (25%) in RPBE. In rev-vdW-DF2, all of them were too strong. RPBE's error is mostly that of NH₃ and two alkanes, which it binds too weakly or not at all. In rev-vdW-DF2, 7 differences between them of over 0.2 eV (0.61 on average) were 25% off, and 100% had the right sign. So rev-vdW-DF2 missed our pass mark (0.2 eV and 25%, with differences under 50% off and 85% right in sign). Trends between faces are barely tested. No measured case had a halogen, a precursor or a large ligand, or was on Mo or a compound.", "No measured case had B, Si, P, a bare cluster or a C–C scission, and the error in an energy of formation grows with each atom.", "A random 75 early fragments were searched again, about three times as hard and from another seed. In rev-vdW-DF2 that found a state over 0.1 eV lower (3% of a mean formation energy) in 6 of them, by at most 0.8 eV. The larger ones among them had had about 50 to 65 starts on PET-MAD, where later ones have 112."], "first_starts_that_became_something_else_on_PET-MAD": {"cyclo[C(C)CC]*": 37, "CCCC*": 26, "[C]1[C]2[C][C]12*": 4}, "formation_energy_eV": {"reaction": "4 CH4(g) → star-C4* + 8 H2(g)", "rev-vdW-DF2": 10.63, "r²SCAN+rVV10": 11.46, "optB88-vdW": 10.55, "RPBE": 11.82, "range": "1.27 eV, 11% of their mean size (0.91 eV without RPBE)", "signs": "agree"}, "formation_energy_per_atom_eV": {"rev-vdW-DF2": 2.66, "r²SCAN+rVV10": 2.86, "optB88-vdW": 2.64, "RPBE": 2.95}, "in_rev-vdW-DF2": {"bonded": "C to 1 Pt and 1 Si; C to 2 Pt and 1 Si; C to 1 Pt and 2 Si", "bonds_to_the_slab_Å": {"C1–Si(s)": [1.84], "C1–Pt(s)": [2.18], "C3–Si(s)": [1.88], "C3–Pt(s)": [2.11, 2.5], "C4–Si(s)": [1.83, 1.86], "C4–Pt(s)": [2.33]}, "own_bonds_Å": {"C1–C2": 1.42, "C2–C3": 1.44, "C2–C4": 1.51}, "bader_charge_e": -3.26, "bader_charges_e": {"C1": -0.91, "C2": 0.05, "C3": -0.88, "C4": -1.53}, "work_function_eV": {"clean": 5.07, "with_it": 4.99}, "d_band_centre_of_the_bonded_atoms_when_clean_eV": -3.44, "largest_move_of_a_slab_atom_Å": 1.4, "wavenumbers_cm-1": "277 301 361 400 488 531 555 642 735 953 1088 1175", "poses_and_their_eV_above_it_on_the_structures_mesh": [["C to 1 Pt and 1 Si; C to 2 Pt and 1 Si; C to 1 Pt and 2 Si", 0.0], ["C to 1 Pt and 2 Si (×2); C to 1 Pt; C to 2 Pt and 1 Si", 0.01], ["C to 1 Pt and 1 Si (×2); C to 2 Pt and 1 Si", 0.12], ["C to 1 Pt and 2 Si; C to 1 Pt and 1 Si; C to 2 Pt", 0.39]], "structure_Å": "C1 0.00 0.00 0.74; C2 1.12 -0.87 0.89; C3 2.48 -0.47 0.62; C4 0.88 -2.35 0.66; Pt(s) -1.34 -0.60 -0.87; Si(s) -0.68 1.59 0.11; Pt(s) 1.73 -1.72 -1.42; Pt(s) 3.11 0.90 -0.85; Si(s) 4.02 -1.43 0.14; Si(s) -0.49 -2.76 -0.49; Si(s) 1.76 -3.89 0.12"}, "notes_on_the_results": {"doubts": ["It moves an atom of the slab by 1.4 Å, so it doesn't simply lie on the face as that was cut."]}, "run_times": ["a search for a fragment's poses with the learned potential PET-MAD (100 atoms): 823 s on 16 vCPUs (Intel Xeon).", "relaxations with a learned potential, and not DFT (100 atoms): 10 s on one shared H100.", "rev-vdW-DF2 relaxation of a slab, 5 runs (96 to 100 atoms): 43 to 357 s each on 16 vCPUs (AMD EPYC, Intel Xeon).", "rev-vdW-DF2 single point on a slab, with a search for lower electronic states, 4 runs (96 to 100 atoms): 43 to 872 s each on 16 vCPUs (AMD EPYC, Intel Xeon).", "r²SCAN+rVV10 single point on a slab, with a search for lower electronic states, 2 runs (96 to 100 atoms): 136 to 204 s each on 16 vCPUs (AMD EPYC).", "optB88-vdW single point on a slab, with a search for lower electronic states, 2 runs (96 to 100 atoms): 43 to 54 s each on 16 vCPUs (AMD EPYC).", "RPBE single point on a slab, with a search for lower electronic states, 2 runs (96 to 100 atoms): 34 to 36 s each on 16 vCPUs (AMD EPYC, Intel Xeon).", "rev-vdW-DF2 force constants of an adsorbate by finite differences in the DFT code (100 atoms): 552 s on 16 vCPUs (AMD EPYC)."]}